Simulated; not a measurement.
{"material": "amorphous SiO₂/largely crystalline HfO₂ with an oxide layer of 75% Tc and 25% Ge", "family": "dipole layers between amorphous silica and largely crystalline hafnia", "design": {"dopant": "Ge", "codopant": "Tc", "share": 75}, "added_cations_1e14_per_cm2": {"Ge": 1.81, "Tc": 5.44}, "method": "Learned potentials made this structure. NEP89 quenched the two films, and PET-MAD relaxed them, and then, with every mass set to 25 u, melted the middle of the stack at 5000 K, held it at 3200 K for 4.5 ps, cooled it to 1400 K in 9 ps and then to 100 K, and relaxed it. r²SCAN at 500 eV (PAW, Γ point, dipole correction) then relaxed it for up to 12 steps, towards 0.12 eV/Å. Atoms tagged 0 stayed where the potentials put them, and those tagged 2 moved as one body. The undoped stacks' and crystalline oxides' values were calculated beforehand in the DFT code, with the same PAW files. A threshold shift is the vacuum step of a blank, which is the same stack with a layer of HfO₂, less this stack's. In trials with Tc alone, no chain of bonds joined the silica to the hafnia in 8 of 11 cells. The shift of such a cell is that of two separate faces with the oxide between them, and not of a bonded gate stack.", "check_against_measurements": "This method missed its check: for six elements, differences between mean shifts were 0.32 V off, where 0.25 was allowed and predicting no change gives 0.44. That supports a large change's direction, and not its size. The other quantities are unchecked. No measured shift was compared for Ge. No measured shift was compared for Tc.", "limits": "There is no silicon channel, gate metal or fixed charge, and the layer was put at the interface by hand. The potentials have no explicit long-range electrostatics. PET-MAD's energies favour large dipoles more than r²SCAN's do, so it probably exaggerates differences between layers. The slab's free faces can set its gap. The melt's height is fixed by an assumed volume for each oxide, which the added thickness mostly repeats.", "note": "This is one small glass. Its step scatters from glass to glass by 0.6 to 1.2 V, depending on the layer, so only the mean of many is a prediction. A state's shares are as the DFT code divides it among the atoms, and another division would give other shares.", "zero_of_the_shifts": "The blank only adds HfO₂ to HfO₂, which should shift nothing, yet its vacuum step lies 0.26 ± 0.05 V from that of the stack with no layer, for an unknown cause. So the zero of these shifts is unsure by about that much, and those from the blank were mostly more negative than the measured ones.", "r2SCAN": {"vacuum_step_hafnia_less_silica_eV": -0.908, "slab_gap_eV": 1.242, "highest_filled_state_shares": {"O": 0.95, "Si": 0.0, "Hf": 0.05, "Ge": 0.0, "Tc": 0.0}, "lowest_empty_state_shares": {"O": 0.48, "Si": 0.0, "Hf": 0.03, "Ge": 0.0, "Tc": 0.5}, "threshold_shift_V": -0.008, "largest_force_left_eV_per_angstrom": 0.099, "dopants": {"Ge": {"effective_coordination_number": 3.96, "oxygen_bond_angstrom": 1.756, "share_of_its_oxygens_on_Si": 0.25, "share_of_its_oxygens_on_Hf": 0.75}, "Tc": {"effective_coordination_number": 3.93, "oxygen_bond_angstrom": 1.717, "share_of_its_oxygens_on_Si": 0.08, "share_of_its_oxygens_on_Hf": 0.48}}, "Si_O_Si_bridges": 45, "oxygens_on_one_Si": 6, "O_O_bonds": 0}, "structure_from_the_learned_potentials": {"cell_angstrom": [10.5, 10.5, 32.0], "elements": "O O O O O O O O O O Si O O Si O Si O Si Si Si O O Si O Si Si O O O O O O O O O Si Si Si Si O O O O Si Si Si Si O O O O O O Si O Si Si Si O Si Si O O O Si O O O O O O O O O Hf O O Hf O O O O Hf Hf O Hf Hf O O O O O O O Hf Hf Hf O O O Hf O O O O Hf O O O O O Hf Hf O O O O Hf O O O Hf Hf O O Hf Hf O O O Hf O Hf O O Hf Hf O Hf O Hf O O O Ge Tc O O O O O O O Tc Tc O Ge O O O O O O O Tc O O O O O Tc Tc O O O O O", "tags": "111111010110011001101100110001111110100000001100101011010100010101000000212212122222111121121111122112211112221212222211212122112222211111212211111111111111111111111111111111111", "positions_angstrom": [[3.195, 2.734, 10.851], [1.768, 4.688, 11.766], [9.597, 10.284, 10.969], [1.529, 0.436, 9.962], [9.776, 4.631, 11.104], [0.067, 3.403, 13.445], [4.453, 9.65, 6.902], [9.99, 0.701, 13.42], [8.537, 1.467, 6.453], [8.676, 6.95, 10.991], [3.272, 4.326, 11.316], [7.376, 3.233, 5.14], [0.946, 4.693, 7.142], [3.302, 0.566, 13.558], [5.726, 0.078, 10.689], [6.876, 3.673, 9.064], [5.668, 2.308, 6.665], [5.959, 0.187, 12.284], [1.796, 2.012, 10.31], [7.638, 4.477, 6.181], [7.459, 4.761, 10.083], [6.967, 2.124, 9.568], [7.037, 1.801, 5.925], [3.736, 7.984, 8.961], [0.498, 1.877, 13.927], [0.0, 10.33, 9.65], [4.227, 7.091, 6.554], [0.634, 2.072, 6.733], [2.06, 8.692, 7.035], [8.72, 8.858, 12.887], [5.13, 2.793, 14.974], [3.828, 5.477, 10.285], [7.501, 0.667, 12.518], [0.568, 2.365, 11.291], [9.345, 6.45, 13.608], [10.15, 5.696, 7.166], [8.436, 7.272, 12.595], [1.544, 3.213, 7.471], [5.978, 0.838, 9.312], [6.539, 0.26, 5.548], [0.088, 8.867, 8.868], [5.784, 6.479, 8.531], [7.687, 3.846, 7.679], [4.573, 2.698, 7.791], [5.548, 7.681, 12.534], [4.642, 6.802, 9.68], [0.469, 8.68, 7.286], [9.09, 5.178, 6.04], [5.328, 7.498, 10.945], [5.279, 3.87, 8.706], [5.794, 9.225, 12.908], [10.352, 9.984, 6.51], [2.94, 9.666, 12.856], [8.958, 10.398, 12.455], [9.738, 0.863, 8.64], [0.387, 3.853, 11.92], [5.798, 6.813, 6.923], [8.882, 5.574, 10.161], [4.536, 1.378, 8.747], [9.944, 0.983, 7.04], [3.575, 8.362, 7.372], [6.885, 6.885, 12.93], [6.461, 5.6, 6.094], [2.057, 1.589, 13.403], [6.073, 9.755, 6.765], [4.737, 1.071, 12.947], [9.519, 5.755, 8.659], [6.605, 8.215, 6.613], [3.15, 3.108, 7.13], [6.627, 10.364, 8.181], [1.504, 2.949, 9.059], [10.481, 7.232, 6.768], [4.664, 1.186, 25.042], [1.809, 2.791, 18.055], [1.162, 7.907, 26.432], [1.159, 9.161, 24.849], [9.861, 0.204, 23.208], [6.41, 5.323, 25.332], [1.992, 10.444, 17.844], [1.164, 6.436, 25.044], [6.41, 3.948, 26.802], [8.158, 9.163, 24.849], [9.911, 5.324, 25.332], [4.663, 2.656, 26.434], [4.607, 0.678, 17.698], [7.914, 0.858, 19.197], [7.392, 9.497, 22.025], [4.584, 1.007, 21.693], [8.161, 6.438, 25.042], [1.829, 0.091, 20.863], [2.564, 2.609, 23.029], [1.164, 3.91, 24.852], [6.751, 2.877, 22.554], [6.307, 5.868, 23.22], [4.55, 2.508, 22.869], [1.14, 4.148, 22.608], [1.117, 1.104, 22.57], [2.913, 1.508, 26.86], [2.911, 3.949, 26.81], [2.662, 3.814, 15.27], [8.206, 6.023, 22.565], [9.906, 1.509, 26.859], [2.913, 6.759, 26.86], [6.086, 7.846, 18.208], [8.418, 9.607, 17.976], [8.401, 1.762, 22.999], [6.852, 9.571, 19.968], [6.411, 9.199, 26.807], [8.162, 1.191, 25.034], [4.661, 6.438, 25.04], [3.224, 7.775, 22.13], [9.909, 0.073, 25.333], [3.556, 9.705, 21.727], [6.41, 6.757, 26.859], [9.911, 6.759, 26.858], [4.667, 9.162, 24.847], [4.658, 3.911, 24.851], [2.911, 0.073, 25.332], [2.917, 5.217, 23.18], [6.581, 4.192, 16.989], [1.16, 1.186, 25.049], [4.419, 6.278, 22.427], [4.663, 7.907, 26.432], [8.42, 7.825, 21.98], [2.912, 9.2, 26.801], [8.161, 2.657, 26.428], [0.401, 7.031, 14.713], [10.16, 2.7, 22.971], [8.161, 3.915, 24.846], [6.416, 1.506, 26.857], [8.16, 7.908, 26.433], [9.91, 3.951, 26.803], [6.414, 0.071, 25.331], [9.795, 1.281, 18.995], [7.066, 8.645, 15.685], [1.185, 1.467, 19.347], [0.824, 3.679, 16.588], [1.235, 5.448, 21.004], [1.161, 2.659, 26.436], [0.748, 5.465, 15.747], [2.912, 5.321, 25.337], [9.906, 9.2, 26.804], [9.989, 5.34, 23.18], [1.096, 2.596, 20.994], [2.737, 8.085, 13.604], [5.54, 8.22, 19.746], [7.73, 4.968, 20.956], [7.785, 2.971, 14.83], [4.192, 4.313, 12.696], [9.292, 3.59, 17.068], [2.684, 10.499, 23.285], [0.507, 2.014, 15.523], [5.552, 8.697, 21.819], [7.722, 3.067, 16.502], [4.188, 4.104, 14.533], [6.875, 2.553, 19.689], [6.548, 3.689, 20.954], [4.867, 5.433, 15.263], [8.274, 0.721, 21.229], [9.836, 8.518, 15.753], [4.237, 7.203, 13.348], [8.37, 6.815, 17.3], [2.054, 8.261, 15.199], [2.738, 6.534, 18.855], [8.37, 8.391, 16.712], [0.291, 7.64, 19.435], [0.415, 5.098, 18.339], [1.423, 7.15, 12.973], [5.229, 6.622, 20.425], [7.391, 1.488, 17.217], [1.179, 6.208, 19.403], [3.446, 10.263, 16.901], [6.74, 0.331, 23.308], [4.048, 9.069, 19.617], [4.856, 4.104, 21.485], [4.009, 8.701, 16.911], [3.45, 0.402, 15.2]]}, "structure_after_r2SCAN": {"cell_angstrom": [10.5, 10.5, 32.0], "elements": "O O O O O O O O O O Si O O Si O Si O Si Si Si O O Si O Si Si O O O O O O O O O Si Si Si Si O O O O Si Si Si Si O O O O O O Si O Si Si Si O Si Si O O O Si O O O O O O O O O Hf O O Hf O O O O Hf Hf O Hf Hf O O O O O O O Hf Hf Hf O O O Hf O O O O Hf O O O O O Hf Hf O O O O Hf O O O Hf Hf O O Hf Hf O O O Hf O Hf O O Hf Hf O Hf O Hf O O O Ge Tc O O O O O O O Tc Tc O Ge O O O O O O O Tc O O O O O Tc Tc O O O O O", "tags": "111111010110011001101100110001111110100000001100101011010100010101000000212212122222111121121111122112211112221212222211212122112222211111212211111111111111111111111111111111111", "positions_angstrom": [[3.261, 2.728, 10.811], [1.798, 4.637, 11.743], [9.709, 10.287, 10.992], [1.596, 0.42, 9.869], [9.809, 4.492, 11.062], [0.172, 3.322, 13.436], [4.453, 9.65, 6.902], [10.105, 0.639, 13.473], [8.537, 1.467, 6.453], [8.824, 6.88, 11.021], [3.31, 4.314, 11.306], [7.376, 3.233, 5.14], [0.946, 4.693, 7.142], [3.428, 0.482, 13.575], [5.783, 0.075, 10.697], [6.876, 3.673, 9.064], [5.668, 2.308, 6.665], [6.072, 0.154, 12.284], [1.872, 1.984, 10.269], [7.638, 4.477, 6.181], [7.479, 4.752, 10.087], [6.963, 2.126, 9.564], [7.037, 1.801, 5.925], [3.736, 7.984, 8.961], [0.62, 1.821, 13.964], [0.044, 10.335, 9.632], [4.227, 7.091, 6.554], [0.634, 2.072, 6.733], [2.06, 8.692, 7.035], [8.845, 8.814, 12.884], [5.572, 2.84, 14.774], [3.859, 5.496, 10.311], [7.615, 0.628, 12.517], [0.677, 2.276, 11.302], [9.483, 6.403, 13.635], [10.15, 5.696, 7.166], [8.575, 7.225, 12.613], [1.544, 3.213, 7.471], [5.978, 0.838, 9.312], [6.539, 0.26, 5.548], [0.088, 8.867, 8.868], [5.784, 6.479, 8.531], [7.687, 3.846, 7.679], [4.573, 2.698, 7.791], [5.682, 7.648, 12.51], [4.662, 6.818, 9.685], [0.469, 8.68, 7.286], [9.09, 5.178, 6.04], [5.412, 7.504, 10.923], [5.279, 3.87, 8.706], [5.927, 9.188, 12.902], [10.352, 9.984, 6.51], [3.049, 9.606, 12.84], [9.076, 10.363, 12.478], [9.738, 0.863, 8.64], [0.44, 3.765, 11.905], [5.798, 6.813, 6.923], [8.933, 5.511, 10.17], [4.536, 1.378, 8.747], [9.944, 0.983, 7.04], [3.575, 8.362, 7.372], [7.014, 6.84, 12.9], [6.461, 5.6, 6.094], [2.186, 1.507, 13.471], [6.073, 9.755, 6.765], [4.846, 1.022, 12.966], [9.519, 5.755, 8.659], [6.605, 8.215, 6.613], [3.15, 3.108, 7.13], [6.627, 10.364, 8.181], [1.504, 2.949, 9.059], [10.481, 7.232, 6.768], [4.987, 0.713, 25.114], [2.067, 2.59, 18.149], [1.485, 7.434, 26.504], [1.482, 8.688, 24.921], [10.121, -0.24, 23.247], [6.733, 4.85, 25.404], [2.408, 10.242, 17.885], [1.487, 5.963, 25.116], [6.733, 3.475, 26.874], [8.481, 8.69, 24.921], [10.234, 4.852, 25.404], [4.986, 2.183, 26.506], [5.039, 0.395, 17.611], [8.259, 0.614, 19.268], [7.886, 9.22, 22.062], [4.909, 0.64, 21.803], [8.484, 5.966, 25.114], [2.208, -0.231, 20.897], [2.87, 2.156, 23.112], [1.487, 3.437, 24.924], [7.038, 2.511, 22.637], [6.647, 5.45, 23.301], [4.845, 2.138, 22.964], [1.453, 3.712, 22.692], [1.414, 0.655, 22.633], [3.236, 1.035, 26.932], [3.234, 3.476, 26.882], [3.039, 3.571, 15.4], [8.552, 5.67, 22.672], [10.23, 1.036, 26.931], [3.236, 6.287, 26.932], [6.49, 7.61, 18.303], [8.696, 9.446, 17.908], [8.706, 1.445, 23.14], [7.335, 9.284, 20.01], [6.734, 8.727, 26.879], [8.485, 0.718, 25.105], [4.984, 5.965, 25.112], [3.698, 7.36, 22.146], [10.232, -0.4, 25.405], [3.913, 9.339, 21.78], [6.733, 6.284, 26.931], [10.234, 6.286, 26.93], [4.99, 8.689, 24.919], [4.981, 3.438, 24.923], [3.234, -0.399, 25.404], [3.243, 4.768, 23.251], [6.886, 4.039, 17.039], [1.483, 0.713, 25.121], [4.772, 5.795, 22.512], [4.986, 7.434, 26.504], [8.751, 7.445, 22.034], [3.235, 8.727, 26.873], [8.484, 2.184, 26.5], [0.611, 6.873, 14.697], [10.518, 2.248, 23.114], [8.484, 3.442, 24.918], [6.739, 1.033, 26.928], [8.483, 7.435, 26.505], [10.233, 3.478, 26.875], [6.737, -0.402, 25.403], [10.149, 0.995, 19.059], [7.27, 8.362, 15.715], [1.531, 1.203, 19.411], [1.147, 3.567, 16.673], [1.563, 5.043, 21.074], [1.484, 2.186, 26.508], [1.045, 5.265, 15.655], [3.235, 4.848, 25.408], [10.229, 8.728, 26.876], [10.307, 4.898, 23.255], [1.391, 2.246, 21.096], [2.882, 8.019, 13.577], [5.971, 7.942, 19.864], [8.092, 4.574, 21.085], [8.236, 2.879, 14.954], [4.226, 4.284, 12.702], [9.635, 3.576, 17.271], [2.972, 10.032, 23.34], [0.669, 1.987, 15.56], [5.994, 8.501, 21.819], [8.117, 2.982, 16.619], [4.444, 4.042, 14.517], [7.137, 2.25, 19.745], [6.862, 3.347, 21.046], [5.057, 5.416, 15.218], [8.637, 0.517, 21.296], [10.048, 8.396, 15.693], [4.385, 7.153, 13.331], [8.748, 6.637, 17.324], [2.247, 8.136, 15.195], [3.362, 6.14, 19.181], [8.621, 8.193, 16.696], [1.022, 7.493, 19.74], [0.956, 5.119, 18.315], [1.572, 7.083, 12.938], [5.753, 6.346, 20.54], [7.822, 1.391, 17.299], [1.735, 5.976, 19.585], [3.808, 10.026, 16.878], [7.105, -0.062, 23.374], [4.448, 8.737, 19.682], [5.165, 3.777, 21.556], [4.306, 8.443, 16.862], [3.679, 0.234, 15.205]]}, "run_times": ["melt and quench of 2 cells with the learned potential PET-MAD, 64 runs (177 atoms): 2,318 to 9,558 s each on 4 vCPUs (AMD EPYC, Intel Xeon).", "r²SCAN relaxation, 124 runs (177 atoms): 171 to 2,116 s each on 16 vCPUs (AMD EPYC, Intel Xeon).", "HSE06 single point, 3 runs (177 atoms): 938 to 993 s each on 16 vCPUs (AMD EPYC)."]}